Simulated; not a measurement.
{"formula": "InB4O7", "space_group": "Pmn2_1", "property": "lattice thermal conductivity", "of": {"temperature_K": 300}, "method": {"name": "the phonons' Boltzmann equation with three-phonon, four-phonon and isotope scattering but none by spins, and wave-like tunnelling between branches, on forces from r²SCAN", "program": "The DFT code, phono3py 4.13 and FourPhonon 1.3, with our own scripts for the force constants", "known_error": "In our test of r²SCAN near 300 K on 44 crystals that are bonded in three dimensions, it lay typically 13% above single crystals' measured values and 50% above polycrystals', and one in ten was off by a factor of 2. None of those was a metal or a magnet, or held hydrogen."}, "notes": ["The crystal is taken as perfectly ordered, and any mixing of its elements on one kind of site, as in a solid solution, would usually lower the conductivity, and greatly if their masses differ widely.", "The conductivity is a mean over directions, for the perfect lattice as it is at 0 K, whether or not that survives to this temperature.", "The force constants were fitted to the forces in 36 randomly displaced supercells, with Born charges found by perturbation theory with PBEsol, on the crystal as relaxed in that.", "The forces are those of the antiferromagnetic state that was calculated, at 0 K. Heat that the spins carry is left out, and so is their scattering of phonons. That scattering would lower the lattice's part, above all where the spins are disordered. In our test at 300 K, MnF₂, MnO and MnTe, and NiO and Fe₂O₃ with a U, came out at 0.7 to 1.4 times their measured conductivities, but Cr₂O₃ at 3.4 times.", "The strongest bonds set the cubic forces' share, which says little of a loosely held atom.", "The carriers' medians are weighted by the heat that each mode carries, and that of the free path needn't be the product of the other two. These medians follow whichever modes still carry the heat, so more scattering can raise them.", "The carriers' speed along a direction is only its part that way, and the figures that name no direction are of the mean.", "Branches are counted from the lowest at each wavevector.", "The phonons' mesh has 243 wavevectors, and a listed mode's share of the heat is that of all its equivalent wavevectors together. The modes nearest Γ also stand for the longer waves that the mesh misses, so their shares, and those of the lowest frequencies, depend on the mesh.", "Tunnelling between branches is in the conductivity, and is left out of the shares of the heat and of the medians.", "The heat capacity and the diffusivity too are the vibrations' alone.", "Wavevectors q are in the reciprocal axes of the conventional cell.", "The remaining notes are on the crystal's structure and ground state.", "r²SCAN can choose the wrong magnetic order, or give one to a crystal that really has none."], "caution": "The crystal's structure or ground state is in some doubt; see the notes after the results.", "structure": {"cell": {"a": 10.82, "b": 4.431, "c": 4.216}, "sites": [["In", "2a", 0, 0.1582, 0], ["B", "4b", 0.122, 0.6712, 0.4372], ["B", "4b", 0.2487, 0.825, 0.9085], ["O", "2a", 0, 0.767, 0.3272], ["O", "4b", 0.1364, 0.7303, 0.7692], ["O", "4b", 0.1426, 0.357, 0.3552], ["O", "4b", 0.2199, 0.8688, 0.2636]], "relaxed_in": "r²SCAN", "starting_structure": "a calculated one from the Alexandria database"}, "values": {"conductivity_W_per_m_K": 6.5, "conductivity_by_axis_W_per_m_K": {"a": 3.6, "b": 8.3, "c": 7.4}, "isotopically_pure_conductivity_W_per_m_K": 6.6, "conductivity_in_100_nm_grains_W_per_m_K": 5.2, "conductivity_by_axis_within_one_100_nm_grain_W_per_m_K": {"a": 3.2, "b": 6.4, "c": 6.1}, "frequency_below_which_heat_is_carried_in_100_nm_grains_cm-1": {"50%": 278, "90%": 570}, "percent_of_heat_by_the_lowest_three_branches_in_100_nm_grains": 19, "lattice_thermal_diffusivity_mm2_per_s": 2.5, "isochoric_heat_capacity_MJ_per_m3_K": 2.55, "heat_carriers": {"median_free_path_nm": 7.1, "median_speed_km_per_s": 3.1, "median_lifetime_ps": 2.3, "percent_of_heat_capacity_that_carries_half_the_heat": 5.4}, "heat_carriers_along_the_best_direction": {"median_speed_km_per_s": 2.6, "median_lifetime_ps": 2.7, "percent_of_heat_capacity_that_carries_half_the_heat": 2.2}, "heat_carriers_along_the_worst_direction": {"median_speed_km_per_s": 2.0, "median_lifetime_ps": 2.4, "percent_of_heat_capacity_that_carries_half_the_heat": 1.3}, "frequency_below_which_heat_is_carried_cm-1": {"50%": 226, "90%": 540}, "percent_of_heat_by_frequency_cm-1": {"0 to 100": 37, "100 to 200": 8, "200 to 300": 19, "300 to 400": 17, "400 to 500": 7, "500 to 600": 6, "600 to 700": 3, "over 700": 3}, "percent_of_heat_by_branch": {"1": 9, "2": 17, "3": 5, "4": 2, "5": 6, "6": 0, "7 to 72": 61}, "modes_that_carry_the_most_heat": [{"branch": 2, "at": "q = (0, 0, 1/9)", "equivalent_wavevectors": 2, "frequency_cm-1": 44, "speed_km_per_s": 4.5, "lifetime_ps": 44, "percent_of_heat": 4.5}, {"branch": 1, "at": "q = (0, 1/9, 0)", "equivalent_wavevectors": 2, "frequency_cm-1": 39, "speed_km_per_s": 4.3, "lifetime_ps": 49, "percent_of_heat": 4.0}, {"branch": 2, "at": "q = (0, 1/9, 1/9)", "equivalent_wavevectors": 4, "frequency_cm-1": 57, "speed_km_per_s": 3.9, "lifetime_ps": 31, "percent_of_heat": 4.0}, {"branch": 2, "at": "q = (0, 1/9, 0)", "equivalent_wavevectors": 2, "frequency_cm-1": 40, "speed_km_per_s": 4.5, "lifetime_ps": 38, "percent_of_heat": 3.4}, {"branch": 3, "at": "q = (0, 1/9, 0)", "equivalent_wavevectors": 2, "frequency_cm-1": 63, "speed_km_per_s": 5.7, "lifetime_ps": 19, "percent_of_heat": 2.9}, {"branch": 5, "at": "q = (1/3, 0, 0)", "equivalent_wavevectors": 2, "frequency_cm-1": 79, "speed_km_per_s": 5.9, "lifetime_ps": 8.6, "percent_of_heat": 1.9}, {"branch": 5, "at": "q = (1/3, 0, 1/9)", "equivalent_wavevectors": 4, "frequency_cm-1": 99, "speed_km_per_s": 4.5, "lifetime_ps": 8.1, "percent_of_heat": 1.6}, {"branch": 1, "at": "q = (1/3, 1/9, 0)", "equivalent_wavevectors": 4, "frequency_cm-1": 59, "speed_km_per_s": 2.7, "lifetime_ps": 15, "percent_of_heat": 1.1}], "heat_capacity_weighted_anharmonic_linewidth_percent_of_frequency": 1.3, "cubic_forces_at_classical_thermal_displacements_percent_of_harmonic": 10, "four_phonon_percent_of_heat_carrying_phonons_scattering": 10, "tunnelling_percent_of_conductivity": 7}, "ground_state": {"method": "r²SCAN", "program": "dft", "energy_above_hull_meV_per_atom": 76, "magnetic_order": "antiferromagnetic"}, "notes_on_the_results": {"notes": ["The conductivity would be 16% higher without four-phonon scattering, and 1% lower in the relaxation-time approximation.", "Our own correction for the longest sound waves, which phono3py's mesh samples poorly, gives 10% of the conductivity.", "The grains' walls are taken to scatter every phonon. The conductivity in grains includes 0.44 W/(m K) of tunnelling, which was calculated again with the walls' scattering added to the modes' widths. The values by axis within one grain include tunnelling.", "Tunnelling isn't calculated again for the mean values without four-phonon scattering and with one isotope of each element, but is held at 0.44 W/(m K).", "By the fitted force constants, the lowest optical mode at Γ is 65 cm⁻¹, moving the atoms mostly along b, with 94% of its kinetic energy on In; and the lowest mode of the waves that double the cell, at q = (1/2, 0, 0), is 57 cm⁻¹, with 88% of its kinetic energy on In. A mode can be low because its atoms are heavy, so these shares needn't show which atom is held most loosely.", "A separate calculation of its harmonic spectrum, by frozen waves, found no imaginary mode at its own wavevectors.", "The remaining notes are on the crystal's structure and ground state.", "Where a spin is spread over several atoms, as here, the gap in r²SCAN was typically about half of HSE06's in our tests."]}, "run_times": {"this_property": ["Drawing of randomly displaced supercells: 3 s on 4 vCPUs (AMD EPYC).", "r²SCAN single point, 40 runs (spin-polarised): from 31 s (192 atoms, 4 k-points) to 5.9 min (240 atoms, 18 k-points) on 16 vCPUs, summing to 71 min.", "PBEsol single point, 2 runs (48 atoms, spin-polarised): 13 s (36 k-points) and 30 s (108 k-points) on 16 vCPUs (Intel Xeon).", "PBEsol relaxation (48 atoms, 60 k-points, spin-polarised, 6 steps): 18 s on 16 vCPUs (AMD EPYC).", "PBEsol single point with band energies, 2 runs (48 atoms, 108 k-points, spin-polarised): 54 s (bands at 78 k-points) and 1.9 min (bands at 86 k-points) on 16 vCPUs.", "PBEsol DFPT permittivity and Born charges with their ground state (48 atoms, 108 k-points, further k-points of its own for the field's response, spin-polarised): 6.9 min on 16 vCPUs (Intel Xeon).", "phono3py and FourPhonon, phonon Boltzmann transport with three-phonon scattering and randomly sampled four-phonon processes, after a fit of force constants to given forces (24 atoms, 243 three-phonon q-points): 8.7 min on 16 vCPUs (AMD EPYC).", "Together these used 24 vCPU-hours."]}}